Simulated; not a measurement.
{"formula": "K3LiRhO4", "space_group": "C2/c", "property": "magnetic ground state among collinear orders", "method": {"name": "r²SCAN", "program": "dft", "known_error": "On insulators without a U in our tests, it told rightly whether a magnet has a net moment or is an antiferromagnet in 124 of 135, missed measured ordered moments by 0.4 μB on average, and gave an order to 9 of 22 that really have none. Its competing phases and elements may have used any of our builds. Put on one zero, their energies agreed within 0.13 meV per atom in nine of ten, but about one magnetic run in fifty ended in another state."}, "notes": ["The moments are spins alone, and a site's is that within a sphere whose radius is about 0.4 of its atom's shortest bond. That holds only a third to three quarters of a 4d or 5d ion's spin.", "A label such as O1 counts that element's sites, in the structure's order."], "caution": "Some of these results are doubtful; see the notes after them.", "values": {"magnetic_order": "antiferromagnetic", "kind_of_order_is_decided_in_this_method": true, "net_moment_μB_per_formula_unit": 0.0, "site_moments_μB": {"Rh": [1.34, -1.34], "O1": [0.28, -0.28], "O2": [0.29, -0.29]}, "list_of_orders": [{"order": "the ground state's order (spins opposed in all of the Rh–Rh pairs at 5.40 Å, none at 5.62 Å and all at 7.17 Å)", "energy_meV_per_magnetic_atom": -1.1}, {"order": "spins opposed in all of the Rh–Rh pairs at 5.40 Å, all at 5.62 Å and none at 7.17 Å", "energy_meV_per_magnetic_atom": -0.3}, {"order": "spins opposed in all of the Rh–Rh pairs at 5.40 Å, half at 5.62 Å and half at 7.17 Å", "energy_meV_per_magnetic_atom": -0.1}, {"order": "parallel spins", "energy_meV_per_magnetic_atom": 0}]}, "structure": {"cell": {"a": 10.67, "b": 9.595, "c": 5.847, "beta": 104.56}, "sites": [["K", "4e", 0, 0.0955, 0.25], ["K", "8f", 0.1551, 0.4106, 0.4771], ["Li", "4e", 0, 0.7696, 0.25], ["Rh", "4c", 0.25, 0.25, 0], ["O", "8f", 0.0892, 0.3234, 0.0304], ["O", "8f", 0.1573, 0.1381, 0.741]], "relaxed_in": "r²SCAN", "starting_structure": "a calculated one from the Open Quantum Materials Database"}, "ground_state": {"method": "r²SCAN", "program": "dft", "energy_above_hull_meV_per_atom": 0}, "notes_on_the_results": {"notes": ["By their coarse meshes of k-points, the list's energies can be several meV off.", "Spins are opposed in all of the Rh–Rh pairs at 5.40 Å and in none at 5.62 Å. The spins form alternating (100) layers, 5.2 Å apart.", "This is the lowest state found from nine collinear starts. The list's distances and energies, per Rh, are from rougher runs with fewer k-points, on the structure relaxed from parallel spins. With the full k-points, and relaxed only where that promised a gain, this state lies 1.1 meV per Rh below parallel spins. Relaxing this order promised next to no gain, so its structure is the one to which the parallel start relaxed. The list leaves out further states, from +0.2 up.", "Without a U, the gap in r²SCAN of a compound with moments on an open d shell can be several times too narrow.", "The ground state leaves out spin–orbit coupling, which is strong on Rh, and can change or remove the moments, and with them the order and any gap."]}}